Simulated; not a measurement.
{"formula": "Sr2La2CuMnO8", "space_group": "C2/m", "property": "band gap", "method": {"name": "HSE06, without phonons or spin–orbit coupling", "program": "dft", "known_error": "In our tests on 44 magnetic insulators of 3d metals, HSE06 missed the measured gap, mostly an edge of absorption, by 0.7 eV on average, and was usually too wide."}, "notes": ["Whether the gap is direct is judged in the zone of the magnetic cell, which is twice as large as the crystal's primitive cell and folds its bands.", "HSE06 can hold up moments and open a false gap in a compound that is really a metal, as many with one d electron or a mixed valence are.", "The remaining notes are on the crystal's structure and ground state.", "r²SCAN binds monovalent Cu in oxides too weakly against divalent Cu and the metal, by about 0.1 eV for each Cu atom in our test against measurement. So it makes Cu₂O unstable against CuO and Cu, though the real one is stable.", "r²SCAN+U can choose the wrong magnetic order, or give one to a crystal that really has none."], "structure": {"cell": {"a": 13.447, "b": 3.78, "c": 15.25, "beta": 106.92}, "sites": [["Sr", "4i", 0.3525, 0, 0.2168], ["Sr", "4i", 0.3579, 0, 0.9637], ["La", "4i", 0.3601, 0, 0.4638], ["La", "4i", 0.3654, 0, 0.7112], ["Cu", "4i", 0.0057, 0, 0.6269], ["Mn", "4i", 0.005, 0, 0.8758], ["O", "2a", 0, 0, 0], ["O", "2c", 0, 0, 0.5], ["O", "4i", 0.004, 0, 0.753], ["O", "4i", 0.1514, 0, 0.1695], ["O", "4i", 0.1566, 0, 0.915], ["O", "4i", 0.1797, 0, 0.4205], ["O", "4i", 0.1871, 0, 0.6644], ["O", "4i", 0.5014, 0, 0.8746], ["O", "4i", 0.4984, 0, 0.3754]], "relaxed_in": "r²SCAN+U (U = 1.7 eV on Mn)", "starting_structure": "a calculated one from the Alexandria database"}, "values": {"band_gap_eV": 1.55, "gap_type": "indirect", "least_direct_gap_eV": 1.6, "sizes_of_the_largest_moments_within_atomic_spheres_μB": {"Mn": 2.65, "Cu": 0.68}}, "ground_state": {"method": "r²SCAN+U", "program": "dft", "energy_above_hull_meV_per_atom": 7, "band_gap_eV": 0.35, "magnetic_order": "antiferromagnetic"}, "run_times": {"this_property": ["HSE06 single point with band energies (56 atoms, 6 k-points, bands at 8 k-points, spin-polarised): 65 s on 32 vCPUs (AMD EPYC)."]}}